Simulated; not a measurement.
{"step": "CH2CC(O)O* + O* → CHCC(O)O* + OH*", "face": "Ir(100)", "about": "Part of a network of reactions for the thermal atomic layer deposition of Ir on itself. The slab was cut from the crystal at rev-vdW-DF2's lattice (a = 3.859 Å), and is 7.7 Å thick, with its lowest 60% of atoms held. In rev-vdW-DF2 its surface energy is 22% above that of the lowest face that was tried, (111). In rev-vdW-DF2's tests of this slab with Cl, CO and an adatom, a finer k-mesh than the energies' moved an energy of adsorption by up to 0.009 eV (0.5%), a wider cell (where the site was the same) by 0.02 eV (0.9%), and more held layers by 0.06 eV (3.3%), where the percentages are of those energies' mean size. This face is as it was cut. A real clean Ir(100) takes on a denser, nearly hexagonal top layer, which many adsorbates undo, and which wasn't calculated.", "method": "Plane-wave PAW DFT in our DFT code. rev-vdW-DF2 made the structures and vibrations, from starts that learned potentials proposed, and r²SCAN+rVV10, optB88-vdW and RPBE are single points on those structures. optB88-vdW is close kin to rev-vdW-DF2, so their agreement shows little, and RPBE has no dispersion, so it binds large fragments too weakly. A star marks what is adsorbed. Each fragment is alone in its cell on a clean face, where a film that grows is crowded and rough. Energies are electronic, with no zero-point energy unless they say so. The slab is Ir80, with its lowest 48 atoms held, in a cell of 1.19 nm² by 25 Å, with a dipole correction. Its k-mesh is 2×2 shifted for structures and 3×3 shifted for energies, which are extrapolated from a Gaussian smearing of 0.2 eV. Each energy had a search for lower electronic states. rev-vdW-DF2's also tested for a magnet, and the other methods have spin only where it found one. Wavenumbers are with the slab held still, so by the reduced mass the stretch of a bond to one of its atoms is too low, by up to about half where that atom is much the lighter. Reactants and products are each at their lowest found, and apart, from runs that aren't among those timed here. Atoms count as bonded within 1.22 times the sum of their covalent radii plus 0.1 Å, and hollows of different stacking aren't told apart.", "search": "The learned potential PET-MAD began 18 scans and 40 guesses with the bonds half made, and refined the lowest, which it also tried at 24 other places. Another learned potential climbed from 32 copies of the lowest tops. DFT tried 3 of the lowest paths, and a lower one may exist. Moves between sites and conformers are taken to be faster than the step. One calculator jumped between all these structures, which is the likely cause of any warning on its trajectory's energy.", "known_errors": ["Against 15 barriers of small molecules on Ru, Rh, Ir and NiAl, derived from measurements (three are those of functionals that match molecular beams, one of them RPBE), the mean absolute error was 0.41 eV (46% of the mean size) in rev-vdW-DF2, 0.50 (55%) in r²SCAN+rVV10, 0.35 (39%) in optB88-vdW and 0.16 (18%) in RPBE. On average rev-vdW-DF2 put the 7 from the gas 0.56 eV (77%) too low, the 5 splittings on the surface 0.29 eV (31%) too low and the 3 recombinations 0.28 eV (22%) too high. In rev-vdW-DF2, 29 differences between them of over 0.2 eV (0.87 on average) were 58% off, and 86% had the right sign. So rev-vdW-DF2 missed our pass mark (0.2 eV and 25%, with differences under 50% off and 85% right in sign). RPBE met it. Trends between faces are barely tested. No measured case had a halogen, a precursor or a large ligand, or was on Mo or a silicide.", "A random 162 steps were searched again on PET-MAD alone, about three times as hard and from another seed. In rev-vdW-DF2 its top was over 0.1 eV lower (about 14% of a typical barrier) in 24, and that much higher in 11. Only 10 of the lower ones were converged saddles that lead to the products, and those were at most 0.5 eV lower.", "As a test of the program alone, VASP made r²SCAN+rVV10 single points on the same structures for 1099 steps of smaller fragments without spin. Its barriers differed from our DFT code's by a mean 0.004 eV (0.6% of their mean size), and by at most 0.03."], "outcome": "The top is a saddle that was converged on DFT's forces, with a negative curvature along its mode. DFT relaxations from its two sides gave the structures before and after it. Those could stop at 0.05 eV/Å, so either may be a shelf and no true minimum.", "top_above_the_reactants_eV": {"rev-vdW-DF2": 1.06, "r²SCAN+rVV10": 1.07, "optB88-vdW": 1.14, "RPBE": 1.23, "range": "0.17 eV, 15% of their mean size (0.08 eV without RPBE)"}, "reaction_energy_eV": {"rev-vdW-DF2": -0.21, "r²SCAN+rVV10": -0.23, "optB88-vdW": -0.15, "RPBE": -0.22, "range": "0.08 eV, 40% of their mean size (0.08 eV without RPBE)", "signs": "agree"}, "rates": {"about": "By transition-state theory, at kT/h over the highest in free energy of the top and the two sides, with no tunnelling, diffusion or count of equivalent paths. Where two fragments meet, a constant is per site, and is to be multiplied by both coverages. The adsorbate's atoms vibrate harmonically on a rigid slab, with imaginary modes and those under 50 cm⁻¹ raised to that, which understates the entropy of what is loosely bound.", "°C": [200, 300, 400], "forward": {"rev-vdW-DF2_zero_point_change_to_the_top_eV": -0.14, "rev-vdW-DF2_prefactor_over_the_top_at_300_°C_per_s": "1.3e+12", "log10_rate_constant_per_s": {"rev-vdW-DF2": [2.3, 4.0, 5.2], "r²SCAN+rVV10": [2.1, 3.9, 5.1], "optB88-vdW": [1.4, 3.2, 4.6], "RPBE": [0.4, 2.5, 4.0], "range": [1.9, 1.5, 1.2], "range_without_RPBE": [0.9, 0.8, 0.6]}}, "backward": {"rev-vdW-DF2_zero_point_change_to_the_top_eV": -0.12, "rev-vdW-DF2_prefactor_over_the_top_at_300_°C_per_s": "1.3e+12", "log10_rate_constant_per_s": {"rev-vdW-DF2": [-0.1, 2.0, 3.5], "r²SCAN+rVV10": [-0.4, 1.8, 3.3], "optB88-vdW": [-0.4, 1.8, 3.3], "RPBE": [-2.0, 0.4, 2.2], "range": [1.9, 1.6, 1.3], "range_without_RPBE": [0.3, 0.2, 0.2]}}}, "in_rev-vdW-DF2": {"apart": {"CH2CC(O)O*": "C to 1 Ir; C to 2 Ir; O to 2 Ir", "O*": "O to 2 Ir", "CHCC(O)O*": "C to 2 Ir (×2); O to 2 Ir", "OH*": "O to 2 Ir"}, "along_the_path": {"before": {"eV_against_the_top_on_the_structures_mesh": -0.88, "parting_C1–H3_Å": 1.09, "forming_H3–O8_Å": 2.04, "bonded": "C to 1 Ir; C to 2 Ir (×2); O to 1 Ir (×2); O to 2 Ir"}, "top": {"eV_against_the_top_on_the_structures_mesh": 0.0, "parting_C1–H3_Å": 1.49, "forming_H3–O8_Å": 1.12, "bonded": "C to 1 Ir (×2); C to 2 Ir; O to 1 Ir (×2); O to 2 Ir"}, "after": {"eV_against_the_top_on_the_structures_mesh": -0.14, "parting_C1–H3_Å": 2.08, "forming_H3–O8_Å": 0.98, "bonded": "C to 1 Ir (×2); C to 2 Ir; O to 1 Ir (×2); O to 2 Ir"}}, "at_the_top": {"bonds_to_the_slab_Å": {"C1–Ir(s)": [2.04], "C4–Ir(s)": [2.05, 2.24], "C5–Ir(s)": [2.43], "O6–Ir(s)": [2.08], "O7–Ir(s)": [2.08], "O8–Ir(s)": [2.04, 2.06]}, "own_bonds_Å": {"C1–H2": 1.1, "C1–C4": 1.39, "C4–C5": 1.51, "C5–O6": 1.3, "C5–O7": 1.31, "H3–O8": 1.12}, "bader_charge_e": -1.43, "bader_charges_e": {"C1": -0.27, "H2": 0.1, "H3": 0.46, "C4": -0.21, "C5": 1.37, "O6": -1.01, "O7": -1.01, "O8": -0.87}, "work_function_eV": {"clean": 5.81, "with_it": 5.73}, "d_band_centre_of_the_bonded_atoms_when_clean_eV": -2.02, "largest_move_of_a_slab_atom_Å": 0.15, "wavenumbers_cm-1": "870i 148 171 254 282 332 343 350 396 451 515 527 579 631 659 823 857 987 1163 1193 1232 1300 1407 3042", "structure_Å": "C1 0.00 0.00 2.04; H2 0.11 0.64 2.93; H3 -1.38 -0.56 1.93; C4 0.90 -0.95 1.57; C5 2.36 -0.93 1.93; O6 2.99 -2.05 2.13; O7 2.94 0.22 2.13; O8 -2.39 -0.80 1.53; Ir(s) 0.26 0.63 0.11; Ir(s) 0.35 -2.23 0.07; Ir(s) 3.12 -2.30 0.07; Ir(s) 3.10 0.63 0.10; Ir(s) -2.40 -2.24 0.08; Ir(s) -2.46 0.62 0.04"}}, "run_times": ["a search for a fragment's poses with the learned potential PET-MAD (87 atoms): 551 s on 16 vCPUs (Intel Xeon).", "a search for a step's saddles with the learned potential PET-MAD (88 atoms): 2,762 s on 16 vCPUs (Intel Xeon).", "rev-vdW-DF2 search for a saddle and its ends in our DFT code, with the learned potential PET-MAD choosing the steps (88 atoms): 849 s on 16 vCPUs (AMD EPYC).", "rev-vdW-DF2 relaxation of a slab in our DFT code (80 atoms): 58 s on 16 vCPUs (Intel Xeon).", "rev-vdW-DF2 single point on a slab in our DFT code, with a search for lower electronic states, 3 runs (80 to 88 atoms): 29 to 1,638 s each on 16 vCPUs (AMD EPYC, Intel Xeon).", "r²SCAN+rVV10 single point on a slab in our DFT code, with a search for lower electronic states, 2 runs (80 to 88 atoms): 193 to 264 s each on 16 vCPUs (AMD EPYC).", "optB88-vdW single point on a slab in our DFT code, with a search for lower electronic states, 2 runs (80 to 88 atoms): 49 to 98 s each on 16 vCPUs (AMD EPYC, Intel Xeon).", "RPBE single point on a slab in our DFT code, with a search for lower electronic states, 2 runs (80 to 88 atoms): 56 to 79 s each on 16 vCPUs (AMD EPYC).", "searches for saddles and their ends with a learned potential, and not DFT (88 atoms): 5 s on one shared H100.", "rev-vdW-DF2 force constants of an adsorbate by finite differences in our DFT code, 2 runs (88 atoms): 1,685 to 1,840 s each on 16 vCPUs (Intel Xeon)."]}